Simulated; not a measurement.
{"film": "NiSi2", "face": "NiSi₂(111)", "precursor": "NiCp2", "co_reactants": ["SiH2Cl2"], "abbreviations": {"CpH": "cyclopentadiene, C5H6", "Cp": "cyclopentadienyl, C5H5"}, "about": "A calculated cycle of thermal atomic layer deposition (ALD), in growth on one face of the film itself, so it says nothing of nucleation on another material. Its values are calculated, and use a measurement only where they say so. The precursor and the process may never have been tried, and volatility wasn't calculated. * marks an adsorbed species, (g) a gas and (s) a solid. Formulas show which atoms are joined, and no multiple bonds.", "caveat": "In rev-vdW-DF2's tests of this slab with Cl, CO and an adatom, a finer k-mesh than the energies' moved an energy of adsorption by up to 0.02 eV (2.5%), a wider cell (where the site was the same) by 0.009 eV (1.1%), and more held layers by 0.01 eV (1.2%), where the percentages are of those energies' mean size.", "series": ["Thermal ALD on NiSi₂(111) with SiH2Cl2, in which the metal's precursor changes", "Thermal ALD on NiSi₂(111) from NiCp2, in which the co-reactant changes", "Thermal ALD from NiCp2 and SiH2Cl2, in which the film or its face changes"], "conditions": "NiCp2 at 10 Pa for 2 s, then SiH2Cl2 at 100 Pa for 10 s, each followed by 5 s in vacuum.", "method": {"slab": "The slab was cut from the crystal at rev-vdW-DF2's lattice (a = 5.437 Å), and is 10.9 Å thick, with its lowest 50% of atoms held and Si outermost. In rev-vdW-DF2 it had the lowest surface energy of 18 endings of 9 low-index faces that aren't polar, each in its smallest cell, at chemical potentials midway between those of the film's equilibria with its two neighbouring solids.", "dft": "Plane-wave PAW DFT in our DFT code. Each adsorbed fragment and each step was calculated alone on a slab about 11 to 14 Å wide. Learned potentials proposed poses and paths, and rev-vdW-DF2 gave the structures and the adsorbates' harmonic vibrations. r²SCAN+rVV10, optB88-vdW and RPBE are single points on those. optB88-vdW is close kin to rev-vdW-DF2, so their agreement shows little. RPBE has no dispersion, and can leave a molecule unbound on those structures, which acts as a false barrier to its landing, so its kinetics means little for bulky precursors.", "network": "The steps were listed by rule: the loss of each ligand, the scissions of small fragments, chosen transfers of H and of ligands, and the ways to volatile products. A step outside that list may be faster. A metal complex or silane that any of our cycles doses is taken only in the pose in which it lands, even where a step makes it on the face. Some have a form that is lower by 0.2 to about 2 eV, so such a step can be far too slow. A larger ligand breaks down only by the one or two routes that a rough search with the learned potential PET-MAD found easiest, and takes H in one order. That choice matters: for one Ru precursor, adding other cycles' carbon fragments cut the growth 7 to 600 times, and the precursor's own deposition thousands of times.", "rates": "Harmonic transition-state theory, on the adsorbates' own modes less a saddle's lowest, with those under 50 cm⁻¹ raised to that, and ideal gases with their full entropy. There's no tunnelling, and equivalent paths count once. Diffusion and a molecule's landing in its adsorbed state are assumed to have no barrier. An atom joins or leaves a solid, with no barrier, as a bare adatom. On a flat face a lone one usually lies well above the solid, so the last ligand may leave more easily at a real step or island. A metal atom can also do so with one of the face's O, as at a kink, and in a further run with one halogen. Either can give etching, which may or may not be real. Where DFT's layers of a compound film's own elements, or of Al or Zn, gather into islands, atoms also pass straight between those and the solids, which can speed etching as well as growth, though a step's values are a lone adatom's. Other atoms first have to leave theirs.", "simulation": "Our own mean-field rate equations, with 15 sites a nm² and nothing fitted to measurements, ran from the clean face for up to 100 cycles. Residues can go on building up for thousands, so even a growth that isn't marked as still changing may later fall, or stop. By-products never return, one with a metal, Si or B but no C or H leaves no faster than its vapour pressure in that functional allows (where it isn't also a reactant, and the calculated solids and 100 Pa of O2 can make it up; RPBE's is often many powers of ten above the others', and can give false etching), and the face keeps its structure. In a cycle, residues stay on top and block the face, and a solid that their chemical potentials favour is only noted. The precursor was also run by itself, on the steps that all its cycles on this face share, and once more with its metal's carbides, nitrides, oxides and phosphides free to grow and one atomic layer of the film within reach. Any carbon of its own can also become graphite, with no barrier, in a third such run, and in no other. In those three its own O, and its N except on a nitride, are crowded as its other fragments are. No other solid has a surface of its own, so the model can miss the growth of an oxide that ends a real window. The cycles ended sooner only where they repeated exactly, or were very slow to integrate. Any others are marked as still changing if their deposit varied by over 5% plus 0.005 atoms a nm² in the last 30, unless they swing. A swing's mean can depend on the time steps. The metal and each calculated compound of the film's two elements can grow, with no barrier to nucleation or to mixing, though a bare metal atom reaches a compound only through its pure solid, and one atomic layer of the earlier film can react in each cycle, or in the whole of a reactant's run by itself. Many windows rest on that depth. Si or B that nothing takes up stays adsorbed, so its dose limits itself by assumption. Bare foreign adatoms that are under 1e-20 a site name no solid, unless the face also holds islands of them, or bare carbon chains.", "crowding": "A fragment's binding weakens as in DFT's layers of it, or of one with the same two or more atoms other than H, and steeply beyond the densest, which a small cell can make too sharp for a large ligand. Any other, and NH3, is raised by the layer's spreading pressure times its van der Waals footprint, and if it's volatile by at most its binding. Any attraction in DFT's layers is left out, unless single atoms gather into islands. A gas with a calculated vapour pressure counts as volatile above 1e-4 Pa, a sharp switch that can itself start or stop the growth. Only this cycle's own layers lend their curves, so another cycle on this face may crowd the same fragment differently. A molecule that may lie on top of the layer takes almost no room, so one that evaporates slowly can pile up past a layer. A metal complex's saddle is raised as its reactants are, and any other by the mean of its two sides. There are no hydrogen bonds between unlike species, so NH3 and H2O are hindered too much. In 5678 of our rev-vdW-DF2 calculations of a fragment or a saddle in a layer of another, made after this rule was chosen, the mean rise was 0.52 eV, and 0.80 eV by this rule, whose mean error was 0.50 eV (77% of the rises' mean size). 40% of those layers were of O, CO, Cl or F, and 75% on pure metals. A full layer can jam, since a step's products need their whole size in it, which can give a false lack of growth. Growth can be very sensitive to those sizes: making one residue 7% smaller cut one cycle's a hundredfold, and giving fragments that differ only in H their own sizes, in place of one, moved some onsets by over 200 K, in several functionals alike. The model also assumes that H crowds only H, that bare metal atoms crowd only each other, that a co-reactant's own O, N, halogen, Si, B, Al or Zn species crowd only each other (but for O beside a halide or oxide precursor), and that all the rest crowd each other. In DFT's layers those groups do crowd each other. The assumption stands in for a real layer's defects and for reactions on top of it, so the groups' amounts can add up to more than a real face holds. One further run has a single group. Where a layer was calculated in two cells, and its lone fragment binds more strongly in the wider one than in the narrower, that gain is left out, as is any smaller repulsion."}, "checks_against_measurements": ["This model missed our pass mark against published processes (70% of each outcome right, and temperatures within 50 K, better than guessing their median and 75% in order). So did an earlier version, whose cases guided its changes. It ran at its own doses, on flat faces, and is fitted to no case, but wasn't built blind to any. Growth counted, self-limited or not, at any temperature that the paper tried, unless one foreign solid stayed favoured. The figures are rev-vdW-DF2's. Its new cases are too few for a pass. Of 6 processes that grew the metal, it grew it in 3, but all of those are just old cases with one more dose. In 6 that grew an oxide or a nitride, it grew no metal, but nothing else either. For 7 precursors, its temperatures of decomposition were a mean 219 K from the published ones (42% of the absolute temperature; +162 K with its sign), or 120 K (23%; +40 K) if their carbon can become graphite, against 85 K for guessing their median. Many of the published ones are only upper bounds, and one is disputed. On the old cases, which are no test of the changes, it grew the metal in 19 of the 24 that did (RPBE in 4, and rev-vdW-DF2 in 2 if every adsorbate crowds every other), and wrongly in 3 of the 11 that didn't. It was off by 78 K (16%; +58 K) in 18 lowest reported temperatures of growth, against 47 K for guessing, and by 267 K (50%; +255 K) in 8 of decomposition, or 126 K (24%; +37 K) with graphite, against 86 K. Temperatures outside 50 to 650 °C count as those ends, and without graphite 9 of the 15 precursors didn't decompose below 650 °C. Most of the processes that grew the metal burn the ligands of Ru, Rh or Ir, and none confirms the model's growth from a chloride, or of a silicide or an aluminide.", "Against the tabulated enthalpies of 26 whole reactions of 12 precursors (halides, carbonyls and RuO₄), for each molecule of precursor, the mean absolute error was 1.57 eV (47% of the mean size) in rev-vdW-DF2, 1.59 (47%) in r²SCAN+rVV10, 1.94 (57%) in optB88-vdW and 1.76 (52%) in RPBE. Every one was too far uphill in every method, so the methods' spread doesn't show this error. VASP repeated three of them in all but RPBE, and was a further 0.05 to 0.36 eV uphill (2% to 13% of the error). In rev-vdW-DF2, 93 differences between them of over 0.3 eV (5.1 on average) were 15% off, and 95% had the right sign. So rev-vdW-DF2 missed our pass mark (0.5 eV and 15%). For 3 that burn two precursors' ligands, the mean absolute error was 5.53 eV (8.9% of the mean size) in rev-vdW-DF2, 4.46 (7.1%) in r²SCAN+rVV10, 5.67 (9.1%) in optB88-vdW and 4.88 (7.8%) in RPBE. So rev-vdW-DF2 missed our pass mark (the same).", "Against 15 barriers of small molecules on Ru, Rh, Ir and NiAl, derived from measurements (three are those of functionals that match molecular beams, one of them RPBE), the mean absolute error was 0.41 eV (46% of the mean size) in rev-vdW-DF2, 0.50 (55%) in r²SCAN+rVV10, 0.35 (39%) in optB88-vdW and 0.16 (18%) in RPBE. On average rev-vdW-DF2 put the 7 from the gas 0.56 eV (77%) too low, the 5 splittings on the surface 0.29 eV (31%) too low and the 3 recombinations 0.28 eV (22%) too high. In rev-vdW-DF2, 29 differences between them of over 0.2 eV (0.87 on average) were 58% off, and 86% had the right sign. So rev-vdW-DF2 missed our pass mark (0.2 eV and 25%, with differences under 50% off and 85% right in sign). RPBE met it. Trends between faces are barely tested. No measured case had a halogen, a precursor or a large ligand, or was on Mo or a silicide.", "Against 9 binding energies of H, O and small molecules on Ru, Rh and Ir, derived from measurements, the mean absolute error was 0.33 eV (29% of the mean size) in rev-vdW-DF2, 0.49 (43%) in r²SCAN+rVV10, 0.33 (29%) in optB88-vdW and 0.29 (25%) in RPBE. In rev-vdW-DF2, all of them were too strong. RPBE's error is mostly that of NH₃ and two alkanes, which it binds too weakly or not at all. In rev-vdW-DF2, 7 differences between them of over 0.2 eV (0.61 on average) were 25% off, and 100% had the right sign. So rev-vdW-DF2 missed our pass mark (0.2 eV and 25%, with differences under 50% off and 85% right in sign). Trends between faces are barely tested. No measured case had a halogen, a precursor or a large ligand, or was on Mo or a compound."], "this_network": {"fragments": 71, "steps": {"with a saddle": 93, "with no saddle on their lowest proposed path": 2, "with an estimated top": 1, "dropped, since a fragment of theirs falls apart by itself": 1}, "layers": 14}, "how_steps_are_given": "Each functional's list is the reaction energy and the barrier (electronic, in eV), and log10 of the rate constant per second at 200, 300 and 400 °C. All are for the bare face, and count from reactants that lie apart, so crowding changes them. A rate is the constant times each reactant's coverage, and a landing's is for one site at its dose's pressure. The bonds and the prefactor are rev-vdW-DF2's, and the prefactor goes with the electronic barrier at 300 °C. The lists of fastest steps rank only scissions, chosen transfers and desorption, and not additions or most other reverse steps, which may be faster.", "cycle": {"simulation": "rev-vdW-DF2's at 375 °C", "outcome": "self-limited growth, off the film's composition, with solid C favoured", "its last cycle's balance for each Ni atom, to two figures, without traces but with side reactions, which an endless supply of gas can make huge": "NiCp2(g) + 1.5 SiH2Cl2(g) → 0.011 Ni3Si2(s) + 0.48 Ni2Si(s) + 2 CpH(g) + SiCl2(g) + HCl(g)", "route": "One closed route along that cycle's net flows, for one unit of Ni2Si. Others run beside it, so its net reaction needn't be the balance.", "net": {"reaction": "2 NiCp2(g) + 3 SiH2Cl2(g) → Ni2Si(s) + 4 CpH(g) + 2 SiCl2(g) + 2 HCl(g)", "electronic energy, and free energy at 200, 300 and 400 °C with each gas at 1 bar, in eV": {"rev-vdW-DF2": [0.72, -1.32, -1.76, -2.19], "r²SCAN+rVV10": [2.3, 0.25, -0.19, -0.61], "optB88-vdW": [1.0, -1.04, -1.48, -1.91], "RPBE": [0.65, -1.4, -1.84, -2.26]}, "agreement": "The functionals agree on the sign at 300 °C, where they differ by up to 1.65 eV, or 125% of its mean size.", "by_other_methods": {"about": "Enthalpy at 298 K, partly from measurement. The gases and the solid's free atoms are in each method, in Gaussians, with rev-vdW-DF2's vibrations. The atoms condense by their elements' measured enthalpies of sublimation (CRC Handbook, 2000), and a compound forms from its elements in rev-vdW-DF2. It has no spin–orbit coupling, whose lowering of a heavy atom would put deposition further downhill. No rate or simulation uses it. Against the tabulated enthalpies of 12 reductions of gaseous halides and oxides by H₂, the mean absolute error was 0.46 eV (20% of the mean size) in ωB97M-V, 0.55 (23%) in ωB97M(2) and 0.35 (15%) in CCSD(T). So ωB97M-V missed our pass mark (0.5 eV and 15%). On the 26 reactions by which the slabs' methods were checked, the mean absolute error was 0.72 eV (21% of the mean size) in ωB97M-V, 0.85 (25%) in ωB97M(2) and 0.32 (9.4%) in CCSD(T). On the 3 that burn ligands, the mean absolute error was 1.68 eV (2.7% of the mean size) in ωB97M-V, 1.68 (2.7%) in ωB97M(2) and 0.32 (2.1%) in CCSD(T) (on the 1 that gave a value). No scored case had Rh or Ir. The double hybrid ωB97M(2) can break down on Ni and Co complexes: it gives 4.0 eV for Ni(CO)4 → Ni + 4 CO, over twice CCSD(T)'s 1.9. No scored case had Co.", "enthalpy_at_25_°C_eV": {"CCSD(T)": 2.51, "ωB97M-V": 1.17, "ωB97M(2)": 3.17}}}, "doses": [{"dose": "NiCp2", "sum": "2 NiCp2(g) → 2 Ni(cyclo[CCHCHCHCH])* + 2 CpH(g)", "steps": [{"step": "NiCp2(g) → NiCp2*", "times": "2", "rev-vdW-DF2": [-1.22, 0.0, 3.8, 3.7, 3.7], "r²SCAN+rVV10": [-1.02, 0.0, 3.8, 3.7, 3.7], "optB88-vdW": [-1.25, 0.0, 3.8, 3.7, 3.7], "RPBE": [-0.12, 0.0, -1.4, -1.4, -1.4]}, {"step": "NiCp2* → Ni(Cp)* + (Cp)*", "times": "2", "note": "Its top is the highest of several saddles.", "rev-vdW-DF2": [-1.87, 0.63, 6.7, 7.9, 8.7], "r²SCAN+rVV10": [-1.91, 0.54, 7.7, 8.7, 9.4], "optB88-vdW": [-1.89, 0.55, 7.6, 8.6, 9.3], "RPBE": [-1.37, 0.68, 6.2, 7.4, 8.3], "bonds_at_the_saddle": "Ni–C 2.12 Å", "log10_prefactor": 13.4}, {"step": "Ni(Cp)* → Ni* + (Cp)*", "times": "2", "rev-vdW-DF2": [0.28, 0.51, 7.8, 8.8, 9.4], "r²SCAN+rVV10": [0.31, 0.62, 6.7, 7.8, 8.6], "optB88-vdW": [0.23, 0.49, 8.0, 8.9, 9.5], "RPBE": [0.17, 0.51, 7.9, 8.8, 9.4], "bonds_at_the_saddle": "Ni–C 2.39 Å", "log10_prefactor": 13.2}, {"step": "(Cp)* → cyclo[CCHCHCHCH]* + H*", "times": "2", "rev-vdW-DF2": [0.08, 1.33, -0.6, 1.6, 3.2], "r²SCAN+rVV10": [-0.07, 1.25, 0.2, 2.3, 3.7], "optB88-vdW": [0.13, 1.44, -1.8, 0.6, 2.3], "RPBE": [0.25, 1.5, -2.4, 0.1, 1.9], "bonds_at_the_saddle": "C–H 1.75 Å", "log10_prefactor": 13.3}, {"step": "(Cp)* + H* → CpH*", "times": "2", "rev-vdW-DF2": [-0.36, 0.89, 3.7, 5.2, 6.3], "r²SCAN+rVV10": [-0.34, 0.99, 2.6, 4.3, 5.6], "optB88-vdW": [-0.31, 0.96, 2.9, 4.6, 5.8], "RPBE": [-0.25, 0.92, 3.3, 4.9, 6.1], "bonds_at_the_saddle": "C–H 1.33 Å", "log10_prefactor": 13.0}, {"step": "CpH* → CpH(g)", "times": "2", "rev-vdW-DF2": [1.46, 1.46, 3.5, 6.1, 7.8], "r²SCAN+rVV10": [1.65, 1.65, 1.5, 4.4, 6.4], "optB88-vdW": [1.48, 1.48, 3.3, 5.9, 7.7], "RPBE": [0.45, 0.45, 13.0, 13.1, 13.1], "log10_prefactor": 18.9}, {"step": "Ni* + cyclo[CCHCHCHCH]* → Ni(cyclo[CCHCHCHCH])*", "times": "2", "note": "Its lowest proposed path had no saddle. Any further barrier is the height of a pose on that path over the lowest one.", "rev-vdW-DF2": [-0.24, 0.4, 9.3, 10.2, 10.8], "r²SCAN+rVV10": [-0.27, 0.51, 8.2, 9.2, 10.0], "optB88-vdW": [-0.29, 0.37, 9.7, 10.4, 11.0], "RPBE": [-0.32, 0.44, 8.9, 9.9, 10.5], "log10_prefactor": 13.7}]}, {"dose": "SiH2Cl2", "sum": "2 Ni(cyclo[CCHCHCHCH])* + 3 SiH2Cl2(g) → Ni2Si(s) + 2 CpH(g) + 2 SiCl2(g) + 2 HCl(g)", "steps": [{"step": "Ni(cyclo[CCHCHCHCH])* → Ni* + cyclo[CCHCHCHCH]*", "times": "2", "note": "Its lowest proposed path had no saddle. Any further barrier is the height of a pose on that path over the lowest one.", "rev-vdW-DF2": [0.24, 0.64, 6.8, 8.0, 8.9], "r²SCAN+rVV10": [0.27, 0.77, 5.4, 6.9, 7.9], "optB88-vdW": [0.29, 0.66, 6.6, 7.9, 8.8], "RPBE": [0.32, 0.76, 5.5, 7.0, 8.0], "log10_prefactor": 13.6}, {"step": "SiH2Cl2(g) → SiH2Cl2*", "times": "3", "rev-vdW-DF2": [-0.36, 0.0, 4.9, 4.9, 4.8], "r²SCAN+rVV10": [-0.37, 0.0, 4.9, 4.9, 4.8], "optB88-vdW": [-0.45, 0.0, 4.9, 4.9, 4.8], "RPBE": [0.19, 0.19, -0.4, 0.2, 0.7]}, {"step": "SiH2Cl2* → SiHCl2* + H*", "times": "3", "rev-vdW-DF2": [-0.76, 0.5, 7.4, 8.2, 8.8], "r²SCAN+rVV10": [-0.96, 0.56, 6.8, 7.7, 8.4], "optB88-vdW": [-0.75, 0.54, 7.0, 7.8, 8.4], "RPBE": [-0.63, 0.59, 6.5, 7.5, 8.1], "bonds_at_the_saddle": "Si–H 1.65 Å", "log10_prefactor": 12.6}, {"step": "SiHCl2* → SiHCl* + Cl*", "rev-vdW-DF2": [-0.04, 0.71, 4.9, 6.2, 7.1], "r²SCAN+rVV10": [0.0, 0.84, 3.5, 5.0, 6.1], "optB88-vdW": [-0.02, 0.79, 4.0, 5.5, 6.5], "RPBE": [-0.05, 0.85, 3.4, 5.0, 6.1], "bonds_at_the_saddle": "Cl–Si 2.28 Å", "log10_prefactor": 12.4}, {"step": "SiHCl2* → SiCl2* + H*", "times": "2", "rev-vdW-DF2": [0.19, 0.88, 3.8, 5.4, 6.4], "r²SCAN+rVV10": [0.21, 0.97, 2.9, 4.6, 5.8], "optB88-vdW": [0.21, 0.96, 3.0, 4.7, 5.9], "RPBE": [0.16, 0.92, 3.4, 5.0, 6.1], "bonds_at_the_saddle": "Si–H 1.76 Å", "log10_prefactor": 13.1}, {"step": "SiCl2* → SiCl2(g)", "times": "2", "rev-vdW-DF2": [1.76, 1.76, -0.9, 2.1, 4.2], "r²SCAN+rVV10": [2.03, 2.03, -3.8, -0.3, 2.2], "optB88-vdW": [1.78, 1.78, -1.1, 1.9, 4.1], "RPBE": [1.18, 1.18, 5.2, 7.2, 8.5], "log10_prefactor": 17.6}, {"step": "SiHCl* → SiCl* + H*", "rev-vdW-DF2": [0.02, 0.39, 9.6, 10.2, 10.6], "r²SCAN+rVV10": [-0.05, 0.36, 9.9, 10.5, 10.9], "optB88-vdW": [0.03, 0.46, 8.8, 9.5, 10.1], "RPBE": [0.03, 0.38, 9.6, 10.2, 10.7], "bonds_at_the_saddle": "Si–H 1.93 Å", "log10_prefactor": 13.6}, {"step": "cyclo[CCHCHCHCH]* + H* → (Cp)*", "times": "2", "rev-vdW-DF2": [-0.08, 1.25, 0.3, 2.6, 4.2], "r²SCAN+rVV10": [0.07, 1.33, -0.5, 1.9, 3.6], "optB88-vdW": [-0.13, 1.31, -0.4, 2.0, 3.7], "RPBE": [-0.25, 1.25, 0.3, 2.5, 4.2], "bonds_at_the_saddle": "C–H 1.75 Å", "log10_prefactor": 13.6}, {"step": "(Cp)* + H* → CpH*", "times": "2", "values": "as above"}, {"step": "CpH* → CpH(g)", "times": "2", "values": "as above"}, {"step": "SiCl* → Cl* + Si*", "rev-vdW-DF2": [-0.56, 0.34, 9.0, 9.7, 10.1], "r²SCAN+rVV10": [-0.58, 0.38, 8.5, 9.2, 9.7], "optB88-vdW": [-0.59, 0.35, 8.9, 9.5, 10.0], "RPBE": [-0.55, 0.43, 8.1, 8.9, 9.4], "bonds_at_the_saddle": "Si–Cl 3.57 Å", "log10_prefactor": 12.6}, {"step": "Cl* + H* → HCl*", "times": "2", "rev-vdW-DF2": [1.38, 1.63, -3.2, -0.4, 1.7], "r²SCAN+rVV10": [1.62, 1.89, -6.0, -2.6, -0.3], "optB88-vdW": [1.44, 1.69, -3.9, -0.9, 1.2], "RPBE": [1.24, 1.66, -3.6, -0.6, 1.4], "bonds_at_the_saddle": "Cl–H 1.53 Å", "log10_prefactor": 14.0}, {"step": "HCl* → HCl(g)", "times": "2", "rev-vdW-DF2": [0.2, 0.2, 12.0, 12.2, 12.3], "r²SCAN+rVV10": [0.2, 0.2, 12.0, 12.2, 12.3], "optB88-vdW": [0.23, 0.23, 11.7, 11.9, 12.1], "RPBE": [-0.01, 0.0, 13.0, 13.1, 13.1], "log10_prefactor": 13.9}, {"step": "Ni* → Ni(s)", "times": "2", "reaction_energy_eV": {"rev-vdW-DF2": 0.28, "r²SCAN+rVV10": 0.28, "optB88-vdW": 0.23, "RPBE": 0.4}}, {"step": "1/2 Ni(s) + Si* → 1/2 NiSi2(s)", "times": "4", "reaction_energy_eV": {"rev-vdW-DF2": -0.59, "r²SCAN+rVV10": -0.73, "optB88-vdW": -0.47, "RPBE": -0.49}}, {"step": "2/3 NiSi2(s) → 1/3 Ni2Si(s) + Si*", "times": "3", "reaction_energy_eV": {"rev-vdW-DF2": 0.22, "r²SCAN+rVV10": 0.38, "optB88-vdW": 0.13, "RPBE": 0.14}}]}]}, "competing_reactions": {"fastest_steps_of_each_reactant_and_ligand": {"NiCp2*": [{"step": "NiCp2* → NiCp2(g)", "rev-vdW-DF2": [1.22, 1.22, 6.4, 8.5, 10.0], "r²SCAN+rVV10": [1.02, 1.02, 8.5, 10.2, 11.4], "optB88-vdW": [1.25, 1.25, 6.1, 8.3, 9.8], "RPBE": [0.12, 0.12, 13.0, 13.1, 13.1], "log10_prefactor": 19.2}, {"step": "NiCp2* → Ni(Cp)* + (Cp)*", "values": "as above"}, {"step": "NiCp2* + H* → Ni(Cp)* + CpH*", "note": "Its top isn't a converged saddle, but is held where a learned potential's was.", "rev-vdW-DF2": [-2.23, 0.64, 6.7, 7.9, 8.7], "r²SCAN+rVV10": [-2.25, 0.55, 7.5, 8.6, 9.3], "optB88-vdW": [-2.19, 0.62, 6.8, 8.0, 8.8], "RPBE": [-1.62, 0.61, 7.0, 8.1, 8.9], "log10_prefactor": 13.5}], "SiH2Cl2*": [{"step": "SiH2Cl2* → SiH2Cl2(g)", "rev-vdW-DF2": [0.36, 0.36, 12.5, 12.9, 13.1], "r²SCAN+rVV10": [0.37, 0.37, 12.3, 12.8, 13.1], "optB88-vdW": [0.45, 0.45, 11.5, 12.1, 12.5], "RPBE": [-0.19, 0.0, 13.0, 13.1, 13.1], "log10_prefactor": 16.1}, {"step": "SiH2Cl2* → SiHCl2* + H*", "values": "as above"}, {"step": "SiH2Cl2* → SiH2Cl* + Cl*", "rev-vdW-DF2": [-0.87, 0.58, 6.2, 7.2, 8.0], "r²SCAN+rVV10": [-1.01, 0.68, 5.2, 6.4, 7.2], "optB88-vdW": [-0.86, 0.6, 6.0, 7.1, 7.8], "RPBE": [-0.74, 0.85, 3.4, 4.9, 6.0], "bonds_at_the_saddle": "Cl–Si 2.25 Å", "log10_prefactor": 12.3}], "(Cp)*": [{"step": "(Cp)* → cyclo[CCHCHCHCH]* + H*", "values": "as above"}, {"step": "(Cp)* → CHCHCHCHCH*", "rev-vdW-DF2": [0.44, 1.66, -4.8, -1.9, 0.2], "r²SCAN+rVV10": [0.29, 1.63, -4.4, -1.5, 0.5], "optB88-vdW": [0.39, 1.69, -5.1, -2.1, 0.0], "RPBE": [0.52, 1.88, -7.1, -3.8, -1.4], "bonds_at_the_saddle": "C–C 2.45 Å", "log10_prefactor": 12.8}]}, "the_precursor_alone": {"about": "One dose and purge of the precursor on the clean face at 400 °C, in rev-vdW-DF2's simulation.", "gases_given_off_less_taken_up_per_nm2": {"NiCp2(g)": -3.9, "CpH(g)": 3.9, "C2H2(g)": 0.038}, "left_on_each_nm2": {"cyclo[CCHCHCHCH]*": 3.9, "Si*": 0.91}, "one_of_its_routes": "NiSi2(s) + NiCp2(g) → 2 NiSi(s) + CpH(g) + cyclo[CCHCHCHCH]*", "steps": [{"step": "NiCp2(g) → NiCp2*", "values": "as above"}, {"step": "NiCp2* → Ni(Cp)* + (Cp)*", "values": "as above"}, {"step": "Ni(Cp)* → Ni* + (Cp)*", "values": "as above"}, {"step": "(Cp)* → cyclo[CCHCHCHCH]* + H*", "values": "as above"}, {"step": "(Cp)* + H* → CpH*", "values": "as above"}, {"step": "CpH* → CpH(g)", "values": "as above"}, {"step": "Ni* → Ni(s)", "values": "as above"}, {"step": "NiSi2(s) → NiSi(s) + Si*", "times": "2", "reaction_energy_eV": {"rev-vdW-DF2": 0.1, "r²SCAN+rVV10": 0.3, "optB88-vdW": -0.01, "RPBE": 0.04}}, {"step": "1/2 Ni(s) + Si* → 1/2 NiSi2(s)", "times": "2", "values": "as above"}]}, "by_thermodynamics": {"about": "Each reactant's most favourable overall reaction by itself or with the film, whatever its rate, among the calculated solids and this network's gases, by rev-vdW-DF2's free energy at 300 °C.", "NiCp2": {"reaction": "11 NiSi2(s) + NiCp2(g) → 12 NiSi(s) + 10 SiC(s) + 5 H2(g)", "electronic energy, and free energy at 200, 300 and 400 °C with each gas at 1 bar, in eV": {"rev-vdW-DF2": [-9.25, -11.6, -11.86, -12.13], "r²SCAN+rVV10": [-8.64, -10.99, -11.25, -11.52], "optB88-vdW": [-10.28, -12.62, -12.89, -13.16], "RPBE": [-5.39, -7.73, -7.99, -8.26]}, "agreement": "The functionals agree on the sign at 300 °C, where they differ by up to 4.90 eV, or 45% of its mean size."}, "SiH2Cl2": {"reaction": "SiH2Cl2(g) → 1/2 Si(s) + 1/2 SiCl4(g) + H2(g)", "electronic energy, and free energy at 200, 300 and 400 °C with each gas at 1 bar, in eV": {"rev-vdW-DF2": [-0.11, -0.29, -0.31, -0.35], "r²SCAN+rVV10": [-0.09, -0.27, -0.3, -0.33], "optB88-vdW": [-0.08, -0.26, -0.29, -0.32], "RPBE": [0.05, -0.13, -0.16, -0.19]}, "agreement": "The functionals agree on the sign at 300 °C, where they differ by up to 0.15 eV, or 57% of its mean size."}}, "decomposition_in_the_gas": {"method": "Single points in Gaussian bases in our DFT code, on PBE0-D3(BJ) structures, for the single steps that a search with the learned potential OrbMol-v2 found likeliest. Saddles have transition-state theory's rates, and bonds that break without one a ceiling, from rejoining at every collision. The rates are for 10 Pa of the vapour in 100 Pa of N2, and are forward ones alone, so less is lost where the products rejoin. Surfaces, chains and routes of several steps aren't counted, and can be far faster. Against 5 measured rates of silanes' and aluminium alkyls' eliminations at high pressure, the rates were off by a mean factor of 18.1 in ωB97M-V, 19.8 in PBE0-D3(BJ) and 86.0 in r²SCAN-D4. As free-energy barriers, in ωB97M-V, 8 differences between them of over 0.2 eV (0.68 on average) were 29% off, and 100% had the right sign. So ωB97M-V missed our pass mark (tenfold, with differences under 50% off and 85% right in sign). No transition metal's rate was checked, nor the slowing at low pressure. These rates aren't in the simulation.", "NiCp2": {"fastest_at_400_°C": "NiCp2 → NiCp + Cp", "doubts": ["Some of these results are doubtful; see the notes after them."], "log10 of a ceiling on the calculated channels' forward rate per second at 200, 300 and 400 °C": {"ωB97M-V": [-16.3, -10.0, -5.5], "PBE0-D3(BJ)": [-17.3, -10.8, -6.2], "r²SCAN-D4": [-20.6, -13.5, -8.5], "ωB97M(2)": [-19.8, -12.8, -7.9], "CCSD(T)": [-20.6, -13.5, -8.5]}, "notes_on_the_results": {"doubts": ["ωB97M-V's energy of NiCp2 → NiCp + Cp is 38 kJ/mol below CCSD(T)'s 390 (both electronic), so the main value is unsure."]}}, "SiH2Cl2": {"fastest_at_400_°C": "SiH2Cl2 → SiHCl + HCl", "log10 of the calculated channels' forward rate per second at 200, 300 and 400 °C": {"ωB97M-V": [-18.9, -13.3, -9.4], "PBE0-D3(BJ)": [-17.4, -12.1, -8.4], "r²SCAN-D4": [-18.2, -12.7, -8.9], "ωB97M(2)": [-19.7, -14.0, -10.0], "CCSD(T)": [-19.3, -13.6, -9.7]}}}}, "simulated_growth": {"about": "Simulated every 25 °C. Growth is the metal's atoms a nm² in the last cycle, and counts from 0.15. It's unlimited, as in chemical vapour deposition, if it's over 30 or if a dose of the precursor by itself still deposits over a quarter as much after 200 to 1,900 s of it, on the shared steps, which lack any traps or routes that this cycle's add. That deposit may then still be changing, by tenfold or more. What one reactant deposits otherwise is named at about that share, and etching is a net loss of the metal. Such rates assume an endless supply of gas. Self-limited growth needn't be saturated, since the cycle may clear the residues that stop a reactant by itself. A window is where growth is self-limited, the metal's share of the deposit is within 9 at.% of the film's, the precursor doesn't go on depositing with its residues, and no foreign solid is named. One is named only if it's favoured at the end of every dose (in unlimited growth, of the precursor's), among the elements and the incomplete set of compounds, nearly all binary, that were calculated. The face also has to hold over one atom a nm² of each of its foreign elements, even if only in whole ligands, so a solid may be favoured within a window too. Of several, the one that gains most for each of its atoms is named, though another may be more stable. All four functionals put every checked deposition from a halide, a carbonyl or RuO4 too far uphill, by about half of its enthalpy's mean size, so a lack of growth, or etching, may be false even where they agree.", "doubt": "Any metal from the precursor by itself grows at this compound face's rates, though it would soon cover the face, so such growth may be false. The precursor's carbon has no sink in the model's main runs, so any that stays shuts the face, and limits the growth by assumption. A lack of deposition by the precursor alone, or a window's upper end, is therefore no sign that it's stable. In the other limit, if its carbon can also become graphite with no barrier, which may be too easy, the precursor alone first goes on depositing at 625 °C in rev-vdW-DF2. Only bare C atoms and chains become graphite, so any other fragments can jam the face, and delay that by over 100 K. Near or below the simulated amounts of Cl*, DFT's layers rebuild the face or react, so their saturation is unsure, and a real face may go on reacting.", "rev-vdW-DF2": {"outcomes": {"50 to 225 °C": "no growth of NiSi2", "250 to 325 °C": "no growth of NiSi2, with solid C favoured", "350 to 400 °C": "self-limited growth, off the film's composition, with solid C favoured", "425 to 475 °C": "self-limited growth, with solid SiC favoured", "500 to 625 °C": "self-limited growth, with solid C favoured", "650 °C": "self-limited growth"}, "°C": [100, 150, 200, 250, 300, 350, 400], "Ni in a cycle": [0, 0, 0, 0.013, 0.017, 0.28, 2.0], "Si in a cycle": [0, 0, 0, 0, 0.007, 0.14, 1.0], "Ni from the precursor alone, with no sink for its carbon": [0, 0.012, 0, 0, 0, 0, 0], "Ni from the precursor alone, if its residues can form solids, and its carbon graphite, with no barrier": [0, 0.012, 0, 0, 0, 0, 0], "still_changing_in_the_last_cycle": "125, 300, 400 and 450 to 500 °C", "earlier_cycles_that_did_grow_where_the_last_doesn't,_if_ten_or_more": {"150 °C": 10, "325 °C": 25}, "C left in broken ligands by its first dose": [10, 10, 17, 22, 20, 20, 20], "at_325_°C_where_the_cycles_give_no_growth": {"left_on_each_nm2": {"Cl*": 7.8, "Ni(cyclo[CCHCHCHCH])*": 2.1, "cyclo[CCHCHCHCH]*": 0.66, "Ni*": 0.061}, "most_limiting_step": "SiH2Cl2* → SiHCl2* + H*, in the dose and purge of SiH2Cl2. Its barrier on the bare face is 0.50 eV. Made ten times faster both ways, it raises the growth a few cycles later from 0.054 to 0.27, the most of 12 tried that pile up no residue. Over the last 20 of 200 more cycles the mean growth is 0.27 with that haste, and 0.054 without."}}, "r²SCAN+rVV10": {"outcomes": {"50 to 300 °C": "no growth of NiSi2", "325 to 400 °C": "no growth of NiSi2, with solid C favoured", "425 to 450 °C": "self-limited growth, off the film's composition, with solid C favoured", "475 °C": "self-limited growth, with solid C favoured", "500 to 525 °C": "self-limited growth, with solid SiC favoured", "550 to 575 °C": "no growth of NiSi2, with solid SiC favoured", "600 °C": "self-limited growth, with solid SiC favoured", "625 °C": "self-limited growth, with solid C favoured", "650 °C": "self-limited growth, with solid SiC favoured"}, "°C": [100, 150, 200, 250, 300, 350, 400], "Ni in a cycle": [0.013, 0, 0, 0, 0, 0.028, 0.062], "Si in a cycle": [0.01, 0, 0, 0, 0, 0, 0.03], "Ni from the precursor alone, with no sink for its carbon": [0.0063, 0, 0, 0, 0, 0, 0], "Ni from the precursor alone, if its residues can form solids, and its carbon graphite, with no barrier": [0.0063, 0, 0, 0, 0, 0, 0], "still_changing_in_the_last_cycle": "75, 125 to 150, 400, 450 to 475 and 525 to 550 °C", "earlier_cycles_that_did_grow_where_the_last_doesn't,_if_ten_or_more": {"250 °C": 10, "400 °C": 21}, "C left in broken ligands by its first dose": [7.2, 9.8, 16, 16, 16, 16, 15], "at_400_°C_where_the_cycles_give_no_growth": {"left_on_each_nm2": {"Cl*": 7.8, "Ni(cyclo[CCHCHCHCH])*": 1.5, "CHCHC*": 0.74, "cyclo[CCHCHCHCH]*": 0.73}, "most_limiting_step": "SiH2Cl2* → SiHCl2* + H*, in the dose and purge of SiH2Cl2. Its barrier on the bare face is 0.56 eV. Made ten times faster both ways, it raises the growth a few cycles later from 0.06 to 0.21, the most of 13 tried that pile up no residue. Over the last 20 of 200 more cycles the mean growth is 0.22 with that haste, and 0.063 without."}}, "optB88-vdW": {"outcomes": {"50 to 200 °C": "no growth of NiSi2", "225 to 350 °C": "no growth of NiSi2, with solid C favoured", "375 °C": "self-limited growth, off the film's composition, with solid C favoured", "400 °C": "self-limited growth, off the film's composition, with solid SiC favoured", "425 to 550 °C": "self-limited growth, with solid SiC favoured", "575 to 625 °C": "self-limited growth, with solid C favoured", "650 °C": "self-limited growth"}, "°C": [100, 150, 200, 250, 300, 350, 400], "Ni in a cycle": [0, 0.0075, 0, 0.019, 0.0062, 0.078, 2.9], "Si in a cycle": [0, 0, 0, 0, 0, 0.039, 3.5], "Ni from the precursor alone, with no sink for its carbon": [0, 0, 0, 0, 0, 0, 0], "Ni from the precursor alone, if its residues can form solids, and its carbon graphite, with no barrier": [0, 0, 0, 0, 0, 0, 0], "still_changing_in_the_last_cycle": "150, 275, 400 and 450 to 500 °C", "earlier_cycles_that_did_grow_where_the_last_doesn't,_if_ten_or_more": {"175 °C": 10, "300 °C": 24, "325 °C": 17, "350 °C": 13}, "C left in broken ligands by its first dose": [10, 10, 11, 18, 20, 20, 20], "at_350_°C_where_the_cycles_give_no_growth": {"left_on_each_nm2": {"Cl*": 7.8, "Ni(cyclo[CCHCHCHCH])*": 2.3, "Ni*": 0.32, "cyclo[CCHCHCHCH]*": 0.25}, "most_limiting_step": "Cl* + H* → HCl*, in the dose and purge of SiH2Cl2. Its barrier on the bare face is 1.69 eV. Made ten times faster both ways, it raises the growth a few cycles later from 0.078 to 1.1, the most of 13 tried that pile up no residue. Over the last 20 of 200 more cycles the mean growth is 1.2 with that haste, and 0.08 without."}}, "RPBE": {"outcomes": {"50 to 650 °C": "no growth of NiSi2"}, "°C": [100, 150, 200, 250, 300, 350, 400], "Ni in a cycle": [0, 0, 0, 0, 0, 0, 0], "Si in a cycle": [0, 0, 0, 0, 0, 0, 0], "Ni from the precursor alone, with no sink for its carbon": [0, 0, 0, 0, 0, 0, 0], "Ni from the precursor alone, if its residues can form solids, and its carbon graphite, with no barrier": [0, 0, 0, 0, 0, 0, 0], "C left in broken ligands by its first dose": [0, 0, 0, 0, 0, 0, 0], "at_400_°C_where_the_cycles_give_no_growth": {"left_on_each_nm2": {"Si*": 1.5}, "most_limiting_step": "NiCp2* → Ni(Cp)* + (Cp)*, in the dose and purge of NiCp2. Its barrier on the bare face is 0.68 eV. Made ten times faster both ways, it raises the growth a few cycles later from 1.7e-05 to 0.00017, the most of 19 tried that pile up no residue. Over the last 20 of 200 more cycles the mean growth is 0.00017 with that haste, and 1.7e-05 without."}}, "rev-vdW-DF2, if every adsorbate crowds every other": {"50 to 225 °C": "no growth of NiSi2", "250 to 400 °C": "no growth of NiSi2, with solid C favoured", "425 to 450 °C": "self-limited growth, off the film's composition, with solid C favoured", "475 to 525 °C": "no growth of NiSi2, with solid C favoured", "550 °C": "no growth of NiSi2", "575 to 625 °C": "self-limited growth, with solid C favoured", "650 °C": "self-limited growth"}, "rev-vdW-DF2, if a metal atom can join or leave the film with one halogen, as at a kink": {"50 to 225 °C": "no growth of NiSi2", "250 to 325 °C": "no growth of NiSi2, with solid C favoured", "350 to 400 °C": "self-limited growth, off the film's composition, with solid C favoured", "425 to 475 °C": "self-limited growth, with solid SiC favoured", "500 to 625 °C": "self-limited growth, with solid C favoured", "650 °C": "self-limited growth"}}, "one_simulated_cycle": {"about": "Cycle 100 of rev-vdW-DF2's simulation at 375 °C, on each nm². Only the largest amounts are given.", "doses": [{"dose": "NiCp2", "gases_given_off_less_taken_up": {"NiCp2(g)": -0.76, "CpH(g)": 0.73, "HCl(g)": 0.064, "SiCl2(g)": 0.015}, "left_after_its_purge": {"Cl*": 7.5, "Ni(cyclo[CCHCHCHCH])*": 1.8, "cyclo[CCHCHCHCH]*": 0.74, "CHCHC*": 0.42, "Ni*": 0.22, "CHCHCH*": 0.22}, "change_in_solids": {"Ni2Si(s)": 0.089, "Ni3Si2(s)": -0.055, "NiSi(s)": -0.032}}, {"dose": "SiH2Cl2", "gases_given_off_less_taken_up": {"SiH2Cl2(g)": -1.2, "CpH(g)": 0.8, "SiCl2(g)": 0.76, "HCl(g)": 0.71, "H2(g)": 0.0094}, "left_after_its_purge": {"Cl*": 7.6, "Ni(cyclo[CCHCHCHCH])*": 1.3, "cyclo[CCHCHCHCH]*": 0.48, "CHCHC*": 0.42, "CHCHCH*": 0.22, "Ni*": 0.076}, "change_in_solids": {"Ni2Si(s)": 0.28, "Ni3Si2(s)": 0.064, "NiSi(s)": 0.035}}]}, "simulated_window_up_to_400_°C": {"rev-vdW-DF2": "none", "r²SCAN+rVV10": "none", "optB88-vdW": "none", "RPBE": "none", "agreement": "No functional has one.", "rev-vdW-DF2, if every adsorbate crowds every other": "none", "rev-vdW-DF2, if a metal atom can join or leave the film with one halogen, as at a kink": "none", "self-limited growth, without the window's other conditions": {"rev-vdW-DF2": "350 to 400 °C", "r²SCAN+rVV10": "none", "optB88-vdW": "375 to 400 °C", "RPBE": "none"}}}